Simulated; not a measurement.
{"formula": "LiLa2OsO6", "space_group": "P2_1/c", "property": "altermagnetism and spin splitting", "method": {"name": "r²SCAN", "program": "dft", "known_error": "Its classing of a given order agreed with a second analysis for all 137 antiferromagnets in our tests, so it is as sure as the calculated order and structure."}, "notes": ["These values belong to the calculated collinear order, which may well not be the real one, and another order would have others.", "The values leave out spin–orbit coupling.", "The remaining notes are on the crystal's structure and ground state.", "With spin–orbit coupling a gap in r²SCAN is usually too narrow, so it needn't be nearer the real one than the gap without.", "The magnetic orders were compared without spin–orbit coupling, which is strong on Os, and can change which is lowest.", "r²SCAN can choose the wrong magnetic order, or give one to a crystal that really has none."], "caution": "The crystal's structure or ground state is in some doubt; see the notes after the results.", "structure": {"cell": {"a": 5.562, "b": 5.674, "c": 9.628, "beta": 125.14}, "sites": [["Li", "2a", 0, 0, 0], ["La", "4e", 0.2396, 0.0479, 0.7489], ["Os", "2d", 0.5, 0, 0.5], ["O", "4e", 0.1745, 0.1979, 0.4578], ["O", "4e", 0.2596, 0.7179, 0.455], ["O", "4e", 0.3399, 0.0208, 0.2578]], "relaxed_in": "r²SCAN", "starting_structure": "a calculated one from the Materials Project"}, "values": {"is_altermagnet": false, "largest_spin_moment_within_a_sphere_μB": 1.33, "best_other_order_less_best_altermagnet_meV_per_magnetic_atom": -2.3}, "measured": ["Measured: ordered moment 1.81 μB (powder, for Os, 3.5 K, neutron diffraction).", "Measured: ordered moment 1.81 μB (for Os, at 3.5 K, by neutron diffraction, on a powder)."], "ground_state": {"method": "r²SCAN", "program": "dft", "energy_above_hull_meV_per_atom": 0, "magnetic_order": "antiferromagnetic"}, "notes_on_the_results": {"notes": ["In the calculated order, spins are opposed in all of the Os–Os pairs at 5.56 Å and in half at 5.59 Å. The real crystal's pattern can be another.", "It isn't an altermagnet, since a translation takes one spin's atoms to the other's, which makes the two spins' bands the same at every k-point. Of the orders that were searched, the best altermagnet lies 2.3 meV per Os higher. That compares the best order of each sort on the structure and k-points of the search's rougher runs, and so leaves out what each gains by relaxing. The two oppose about the same shares of the near pairs of spins, so a list of orders by those shares may show them as one.", "The remaining notes are on the crystal's structure and ground state.", "The ground state's band edges weren't searched for again with spin–orbit coupling, so its gap with that may be too wide.", "Without a U, the gap in r²SCAN of a compound with moments on an open d shell can be several times too narrow."]}}